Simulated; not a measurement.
{"formula": "Mg6Ga2Al", "space_group": "C2/m", "property": "Bader charges", "method": {"name": "r²SCAN, with Bader's analysis of the density", "program": "our DFT code", "known_error": "In our tests on over 100 crystals, our DFT code's and VASP's mean charges of an element differed by 0.01 e in the median, and by about 0.3 e at most, in perchlorates, where our DFT code's match a calculation with all the electrons."}, "notes": ["Sites are numbered by element in the order of the structure's list, and are given only where an element's atoms differ by 0.05 e or more.", "A Bader charge is not an oxidation state: in a salt it's usually smaller, and in an alloy it also counts how the atoms share the space.", "Our own script averages the atoms' charges, and gives any maximum of the density on a bond between two like atoms of a non-metal or metalloid to those atoms.", "Electrons between the atoms, as in an electride, count as an atom's unless the density has a maximum there."], "structure": {"cell": {"a": 9.648, "b": 4.285, "c": 9.069, "beta": 107.96}, "sites": [["Mg", "4i", -0.0036, 0, 0.3215], ["Mg", "4i", 0.332, 0, 0.1034], ["Mg", "4i", 0.3312, 0, 0.4445], ["Ga", "4i", 0.3357, 0, 0.7786], ["Al", "2a", 0, 0, 0]], "relaxed_in": "r²SCAN", "starting_structure": "a calculated one from the Alexandria database"}, "values": {"mean_charges_e": {"Mg": 1.07, "Ga": -2.5, "Al": -1.44}, "charges_of_unlike_sites_e": {"Mg1": 1.16, "Mg2": 1.4, "Mg3": 0.67}, "mean_basin_volumes_Å3": {"Mg": 10.9, "Ga": 40.3, "Al": 32.2}}, "ground_state": {"method": "r²SCAN", "program": "our DFT code", "energy_above_hull_meV_per_atom": 77, "magnetic_order": "none"}, "run_times": {"this_property": ["Our DFT code, r²SCAN single point with Bader charges (9 atoms, 540 k-points): 23 s on 16 vCPUs (AMD EPYC)."]}}